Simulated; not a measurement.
{"formula": "Ba0.5Sr1.5SiO4", "space_group": "Pnma", "property": "random alloy", "of": {"alloy": "(Ba1-xSrx)2SiO4", "x": 0.75}, "method": {"name": "r²SCAN on a special quasirandom cell of 112 atoms, at 0 K and without the entropy of mixing; the gap is HSE06's without spin–orbit coupling, self-consistent on one k-point, plus what a dense mesh adds in the end members, and with degenerate band edges averaged", "program": "The DFT code, and icet 4.0 for the arrangement"}, "notes": ["Ba is spread evenly over 2 kinds of site, though real atoms may prefer one."], "caution": "Some of these results are doubtful; see the notes after them.", "values": {"band_gap_eV": 6.3, "band_gap_with_spin_orbit_eV": 6.3, "gap_type": "direct", "valence_top_at": "Γ", "conduction_bottom_at": "Γ", "bowing_at_this_x_eV": null, "end_members_gaps_in_this_structure_eV": {"Ba2SiO4": 6.42, "Sr2SiO4": 6.24}, "mixing_energy_meV_per_atom": 6.5, "interaction_parameter_eV_per_shared_site": 0.122, "formation_energy_eV_per_atom": -3.277, "density_g_per_cm3": 4.77, "volume_Å3_per_atom": 14.53, "volume_above_vegards_law_percent": 0.9}, "structure": {"cell": {"a": 7.207, "b": 5.707, "c": 9.899}, "sites": [[{"Ba": 0.25, "Sr": 0.75}, "4c", 0.0012, 0.25, 0.1968], [{"Ba": 0.25, "Sr": 0.75}, "4c", 0.3401, 0.25, 0.9215], ["Si", "4c", 0.2774, 0.25, 0.5814], ["O", "4c", 0.1843, 0.25, 0.4308], ["O", "4c", 0.5, 0.25, 0.5727], ["O", "8d", 0.2029, 0.0193, 0.658]], "relaxed_in": "r²SCAN", "starting_structure": "one between the relaxed Ba2SiO4 and Sr2SiO4, both begun in the structure of Ba2SiO4, which is a calculated one from the Materials Project"}, "ground_state": {"method": "r²SCAN", "program": "dft", "energy_above_hull_meV_per_atom": 18}, "notes_on_the_results": {"notes": ["The cell didn't keep the structure that is given, since the atoms of one kind of site moved 0.33 Å together, so its values are those of a distorted form.", "The bowing has no value, since the cell left the end members' symmetry. Taken as they stand, the gaps would give −0.09 eV.", "By a learned potential, Sr2SiO4 would distort in this structure and gain 7 meV per atom. Its energy and volume leave that out, while the alloy's cell was free to distort, so the mixing energy may be too low, and the departure from Vegard's law may be the distortion's.", "Among measured and predicted phases the hull is of Sr2SiO4 (P2_1/c) and BaSrSiO4 (P2_12_12_1), and lies 11 meV per atom below the end members in this structure, from which the mixing energy is taken.", "The structure is the supercell's average, in Ba2SiO4's symmetry, and the atoms lie up to 0.48 Å from its sites. A learned potential took the relaxation's first steps, and DFT finished it.", "The formation energy is relative to fcc Sr (ferromagnetic in r²SCAN, unlike the real metal; the moments lower that metal by about 8 meV per Sr atom), bcc Ba, diamond Si and O₂ molecules."], "on_the_method": {"known_error": "In our tests on 19 crystals other than halides to which it gave over 6 eV, HSE06 missed the measured gap, mostly an edge of absorption, by 0.65 eV on average, and was usually too narrow."}}, "run_times": {"this_property": ["r²SCAN single point (28 atoms, 24 k-points, spin-polarised): 20 s on 4 vCPUs (AMD EPYC).", "r²SCAN single point (28 atoms, 90 k-points): 7 s on 16 vCPUs (AMD EPYC).", "r²SCAN relaxation (28 atoms, 24 k-points, 5 steps): 9 s on 16 vCPUs (Intel Xeon).", "r²SCAN single point with band energies, 2 runs (28 atoms, 24 k-points): 6 s (bands at 14 k-points) and 9 s (bands at 57 k-points) on 16 vCPUs (AMD EPYC).", "The learned potential PET-MAD, first guess at the structure, which DFT may not use (28 atoms): 15 s on 4 vCPUs (AMD EPYC).", "r²SCAN single point, 4 runs (28 atoms): from 13 s (24 k-points, spin-polarised) to 26 s (32 k-points) on 4 vCPUs (AMD EPYC), summing to 76 s.", "r²SCAN single point (28 atoms, 96 k-points): 11 s on 16 vCPUs (AMD EPYC).", "r²SCAN relaxation, 3 runs: from 8 s (28 atoms, 24 k-points, 4 steps) to 87 s (112 atoms, 2×2×2 k-mesh, 5 steps) on 16 vCPUs (AMD EPYC), summing to 1.8 min.", "r²SCAN single point with band energies, 2 runs: 12 s (28 atoms, 24 k-points, bands at 54 k-points) and 29 s (112 atoms, 1 k-point, bands at 4 k-points) on 16 vCPUs (AMD EPYC).", "r²SCAN single point with band energies, 3 runs (28 atoms): from 8 s (24 k-points, bands at 4 k-points) to 13 s (4 k-points, bands at 3 k-points) on 4 vCPUs (AMD EPYC), summing to 32 s.", "The learned potential PET-MAD, relaxations of the shaken end members, with the choice of their supercell (112 atoms): 3.0 min on 4 vCPUs (AMD EPYC).", "HSE06 single point with band energies, 4 runs (28 atoms, bands at 3 k-points): from 20 s (18 k-points) to 33 s (4 k-points) on 16 vCPUs (AMD EPYC), summing to 1.7 min.", "icet and the learned potential PET-MAD, search for a special quasirandom structure, and its relaxation to start DFT from (112 atoms): 3.5 min on 4 vCPUs (AMD EPYC).", "r²SCAN+SOC single point with band energies, 2 runs (28 atoms, 4 k-points, bands at 3 k-points): 12 to 13 s each on 16 vCPUs (AMD EPYC).", "HSE06 single point with unfolded bands (112 atoms, 1 k-point, bands at 3 k-points): 19 min on 16 vCPUs (AMD EPYC).", "Together these used 7.0 vCPU-hours.", "Its runs, timed or not, include those on its pure end members."]}}